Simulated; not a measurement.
{"formula": "Sc3Ga5O12", "space_group": "Ia-3d", "property": "point defect", "of": {"defect": "O vacancy"}, "method": {"name": "HSE06 supercell at one k-point, with the atoms held where r²SCAN left them after a search in PBEsol, and corrected for its size", "program": "VASP 6.6.1, with our DFT code for the band gap and the permittivities, and pydefect 0.10.1 for the correction", "known_error": "Seven anion vacancies' levels were 0.5 eV from measured ones on average."}, "notes": ["Charges from +2 to 0 were calculated, in a supercell of 80 atoms whose images lie 10.3 Å apart. There, at one mean-value k-point, away from Γ, VASP relaxed six defect structures with PBEsol, and then, with r²SCAN, the best at each charge that the defect held. A relaxation stops, often at its first step in the second functional, once it is predicted to gain under 4 meV more in the first or 8 meV in the second, and that gain is counted. One that runs out of steps may have up to 50 meV left. The size correction (after Kumagai and Oba) uses a static permittivity of 21.", "The remaining notes are on the crystal's structure and ground state.", "The gap in r²SCAN is typically 20 to 30% too narrow, by our tests."], "caution": "Some of these results are doubtful; see the notes after them.", "values": {"host_band_gap_eV": 5.45, "stable_charges": [2, 0], "further_charges_may_be_stable": true, "transition_levels": [{"charges": "+2/0", "above_valence_band_eV": 2.99, "below_conduction_band_eV": 2.46}]}, "structure": {"cell": {"a": 11.95}, "sites": [["Sc", "24c", 0.125, 0, 0.25], ["Ga", "16a", 0, 0, 0], ["Ga", "24d", 0.375, 0, 0.25], ["O", "96h", 0.0242, 0.0596, 0.6519]], "relaxed_in": "r²SCAN", "starting_structure": "a calculated one from the Alexandria database"}, "ground_state": {"method": "r²SCAN", "program": "our DFT code", "energy_above_hull_meV_per_atom": 51, "magnetic_order": "none"}, "notes_on_the_results": {"notes": ["VASP then ran HSE06 on three of the defect's structures and on the perfect cell, with the atoms held. Those are the states that were stable in r²SCAN or might become so, and the hybrid hasn't tested any other charge. The valence-band top is the perfect cell's highest level, moved by r²SCAN's step from its k-point to the true top, and the gap of 5.4 eV is HSE06's by our DFT code.", "As the Fermi level rises through the gap, the defect's charge goes from +2 to 0. (+2/0) lies 2.99 eV above the valence-band top and 2.46 eV below the conduction-band bottom. It takes more than one electron at once, but there the charge +1 lies 0.05 eV higher, so near that a negative U isn't shown. No negative state was found to be stable in the gap.", "Counting from the valence-band top, the study from r²SCAN's energies, in the same gap, has (+2/+1) at 2.83 eV; (+1/0) at 2.85 eV.", "At a charge of +2, its 2 nearest Ga (at first 1.83 to 1.97 Å away) move about 0.25 Å outwards. At a charge of 0, its 2 nearest Ga (at first 1.83 to 1.97 Å away) move by 0.1 to 0.4 Å inwards.", "No run was made at a negative charge, since the search stops where PBEsol shows no level of the defect's own for more electrons, so such a state isn't ruled out.", "HSE06 often makes so wide a gap too narrow, by a few tenths of an eV or, in the widest, by over 2 eV, so levels may lie further from one edge or both than is given, and one just inside the true gap may be missed."]}, "run_times": {"this_property": ["Our DFT code, r²SCAN single point (80 atoms, 3×3×3 k-mesh): 19 s on 4 vCPUs (Intel Xeon 6975P-C).", "Our DFT code, HSE06 single point (80 atoms, 2×2×2 k-mesh): 4.2 min on 16 vCPUs (Intel Xeon).", "Our DFT code, r²SCAN single point with band energies (80 atoms, 3×3×3 k-mesh, bands at 4 k-points): 25 s on 4 vCPUs (Intel Xeon 6975P-C).", "Our DFT code, r²SCAN DFPT Γ-point phonons, permittivity and Born charges with their ground state (80 atoms, 3×3×3 k-mesh, further k-points of its own for the field's response): 11 s on one H100 GPU.", "pydefect, finite-size charge corrections, 8 runs: 2 to 3 s each on 4 vCPUs, summing to 19 s.", "Its runs, timed or not, include those on the perfect crystal, and the semilocal search for the defect's structures."]}}